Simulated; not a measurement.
{"formula": "LiFe2Br6", "space_group": "C2/c", "property": "orbital make-up of the electronic states", "method": {"name": "r²SCAN+U+rVV10 (U = 2.5 eV on Fe), with Löwdin's projections of the states", "program": "our DFT code", "known_error": "In our tests on eleven compounds of Cr to Ni, VASP's U, which acts on other orbitals than our DFT code's, gave the d states 1 to 9 points more of the valence edge, in one made the lowest empty state another band's, and moved the d states' centre up by up to 0.4 eV and the anion's p down by up to 0.6 in the five where those were compared, while another choice of orbitals often changes a share by 10 to 60% of itself."}, "notes": ["Our DFT code projects the states on free atoms' orbitals, made orthogonal by Löwdin's method, and our own script averages over energy, so counts and shares are approximate.", "A shell's centre is the mean energy of the middle 80% of its filled states, over all its element's atoms, and its marks are the means around their 10% and 90% points. Its count includes its share of the bonds, so a formally empty shell has one too.", "Energies are from the valence-band top, and states are counted down to −12 eV, or −17 for Br 4p. A shell may have gaps between its marks, so its centre is a mean and needn't be a level. Weight in a distant band can pull a mark far out, and the centre too.", "The U lowers the filled states of the shell that it acts on and raises the empty ones, so these figures depend on its size.", "The shares of the highest filled and the lowest empty state are means over any states that are degenerate with them. Those within 0.3 eV can differ, since a flatter band nearby can outweigh that state.", "The rest of the states lies in shells that aren't named, such as most elements' outer s, or in no orbital, as between the atoms. Most metals' empty p shells aren't projected on, so their neighbours' counts and shares take in part of that weight.", "These states are calculated without spin–orbit coupling, which would split Br 4p.", "The remaining notes are on the crystal's structure and ground state.", "In our tests on five chlorides and bromides, the gap in r²SCAN with a U was up to 1.5 eV too narrow.", "r²SCAN+U+rVV10 can choose the wrong magnetic order, or give one to a crystal that really has none."], "caution": "The crystal's structure or ground state is in some doubt; see the notes after the results.", "values": {"filled_shells": {"Fe 3d": {"electrons_per_atom": 6.1, "centre_eV": -4.71, "lower_mark_eV": -5.8, "upper_mark_eV": -0.8}, "Br 4p": {"electrons_per_atom": 5.5, "centre_eV": -1.68, "lower_mark_eV": -3.5, "upper_mark_eV": -0.5}}, "shares_within_0.3_eV_of_the_valence_band_top_percent": {"Br 4p": 52, "Fe 3d": 46, "the rest": 3}, "shares_within_0.3_eV_of_the_conduction_band_bottom_percent": {"Fe 3d": 75, "Br 4p": 25, "the rest": 1}, "shares_of_the_highest_filled_state_percent": {"Fe 3d": 83, "Br 4p": 13, "the rest": 4}, "shares_of_the_lowest_empty_state_percent": {"Fe 3d": 75, "Br 4p": 25, "the rest": 1}}, "structure": {"cell": {"a": 9.638, "b": 9.142, "c": 13.19, "beta": 111.12}, "sites": [["Li", "4e", 0, 0.2152, 0.25], ["Fe", "8f", 0.224, 0.1305, 0.916], ["Br", "8f", 0.0638, 0.3376, 0.9155], ["Br", "8f", 0.1117, 0.094, 0.4307], ["Br", "8f", 0.2164, 0.3715, 0.243]], "relaxed_in": "r²SCAN+U+rVV10 (U = 2.5 eV on Fe)", "starting_structure": "a guess, made by putting other elements into another crystal's structure, and relaxing or resizing it with learned potentials"}, "ground_state": {"method": "r²SCAN+U+rVV10", "program": "our DFT code", "energy_above_hull_meV_per_atom": 75, "magnetic_order": "antiferromagnetic"}, "notes_on_the_results": {"notes": ["The remaining notes are on the crystal's structure and ground state.", "The crystal's relaxation moved far from the starting structure."]}, "run_times": {"this_property": ["Our DFT code, r²SCAN+U+rVV10 single point with density of states (18 atoms, 4×4×4 k-mesh, 9×9×9 k-mesh for the density of states, spin-polarised): 2.8 min on 16 vCPUs (AMD EPYC)."]}}